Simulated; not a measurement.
{"formula": "MoOCl2", "space_group": "C2/m", "property": "relaxed structure and ground state", "method": {"name": "r²SCAN+D3", "program": "dft", "in_general": "The crystal is relaxed with density functional theory in a plane-wave PAW code, using r²SCAN+D3, with spin. That is r²SCAN, a meta-GGA functional, with the D3(BJ) correction for dispersion forces. DFT starts from a learned potential's guess (PET-MAD or PET-OMat) where that lies near the starting structure, and from the starting structure too where the guess goes far. A few collinear magnetic orders are tried wherever a moment survives, and the relaxation keeps the starting symmetry unless such an order lowers it. All this is at 0 K, for perfectly ordered crystals, without zero-point energy, spin–orbit coupling or a Hubbard U. D3 adds an attraction between pairs of atoms, whose strength goes by their elements and their numbers of neighbours. It is used with Becke–Johnson damping and without its three-body term. D4 has one, but its pair terms differ too, since they depend on charges and have other fitted numbers. In the binding between layers, chains or molecules, that difference outweighed the triples in about half of 38 crystals that we compared. For some elements the pairs' strength can change abruptly with the number of neighbours, which put steps of up to 75 meV per atom in the energies of their measured crystals as we scaled the cells. Such steps turned up with Cr, Mn, Fe, Co, Ni, Ge, Mo, Tc, Ru, Pd, In, Sn, W, Re, Tl and Pb, though seldom with some of them.", "caveats": ["The ground state's runs didn't search the filling of the open d or f shell, so a state of lower energy, perhaps with a gap, may have been missed."]}, "notes": ["The dispersion term of r²SCAN+D3 can change abruptly with an atom's number of neighbours. As we scaled measured crystals' cells, this put steps of up to 13 meV per atom in the energies of some with Mo. We didn't check this crystal or its elements' references for such a step. One could make its cell and energy wrong."], "values": {"volume_Å3_per_atom": 19.06, "density_g_per_cm3": 3.98, "formation_energy_eV_per_atom": -1.541, "band_gap_eV": 0.0, "magnetic_order": "antiferromagnetic", "net_spin_moment_μB_per_formula_unit": 0.0, "largest_atomic_spin_moment_μB": 0.34}, "structure": {"cell": {"a": 12.913, "b": 3.757, "c": 6.522, "beta": 105.48}, "sites": [["Mo", "4i", -0.0003, 0, 0.2133], ["O", "4i", 0.4995, 0, 0.2183], ["Cl", "4i", 0.1312, 0, 0.5686], ["Cl", "4i", 0.1556, 0, 0.0836]], "relaxed_in": "r²SCAN+D3", "starting_structure": "a calculated one from the Open Quantum Materials Database", "before_relaxation": {"space_group": "C2/m", "cell": {"a": 13.663, "b": 3.795, "c": 6.541, "beta": 105.26}, "sites": [["Mo", "4i", 0, 0, 0.2125], ["O", "4i", 0.4999, 0, 0.2186], ["Cl", "4i", 0.1245, 0, 0.5682], ["Cl", "4i", 0.1484, 0, 0.0819]]}}, "notes_on_the_results": {"notes": ["Relaxed MoOCl₂: space group C2/m, 8 atoms in the primitive cell, 19.06 Å³ per atom, 3.98 g/cm³", "Neighbours: Mo has 2 O at 1.88 Å (178° apart), 4 Cl (1 at 2.38, 1 at 2.39 and 2 at 2.48 Å) and 1 Mo at 2.78 Å [MoO₂Cl₄ octahedron, angles 82 to 109°]. O has 2 Mo at 1.88 Å (178° apart). Cl1 has 2 Mo at 2.48 Å (98° apart). Cl2 has 2 Mo at 2.38 and 2.39 Å (71° apart).", "The strongest bonds, judged by their lengths, form layers, and the shortest contact between those is Cl–Cl at 3.47 Å.", "Formation energy: −1.541 eV per atom, from bcc Mo (space group Im-3m), O₂ molecules and Cl₂ molecules.", "Magnetism: antiferromagnetic, with no net moment. Spins are opposed in all of the Mo–Mo pairs at 2.78 Å and in none at 3.74 Å. The spins form (001) layers 2.7 to 3.6 Å apart, two up and two down. The pairs that O bridges at over 140° are Mo–O–Mo at 3.76 Å (178°), all parallel. The moments within atomic spheres, whose radii are about 0.4 of each atom's shortest bond and so grow with it, are Mo ±0.34 μB.", "This is the lowest state found from 13 collinear starts. On the structure relaxed from parallel spins, rougher runs with fewer k-points give the states these energies in meV per Mo, by the share of Mo–Mo pairs that are opposed: all at 2.79 Å, 1/3 at 3.75 Å and none at 6.58 Å (0.2 μB on Mo), −4.1; this order (all at 2.79 Å, none at 3.75 Å and all at 6.58 Å), −1.2; all at 2.79 Å, none at 3.75 Å and none at 6.58 Å (0.2 μB on Mo), −0.8; parallel (0.2 μB on Mo), 0. With each relaxed and with the full k-points, this state lies 4.1 meV per Mo below parallel spins. The order that is lowest in the list ends 1.4 meV per Mo above this one. The list leaves out further states, from +7.4 up.", "Band gap (r²SCAN+D3): none, so it is a metal. The density of states at the Fermi level, averaged over about 0.1 eV, is 0.28 per eV per atom."]}, "run_times": {"this_calculation": ["The learned potential PET-MAD, first guess at the structure, which DFT may not use (8 atoms): 11 s on 4 vCPUs (AMD EPYC).", "r²SCAN+D3 single point, 6 runs (8 atoms): from 7 s (135 k-points, light settings) to 41 s (128 k-points, spin-polarised, light settings) on 4 vCPUs (Intel Xeon), summing to 2.7 min.", "r²SCAN+D3 single point, 10 runs (16 atoms, 64 k-points, spin-polarised, light settings): 10 to 42 s each on 16 vCPUs, summing to 4.5 min.", "r²SCAN+D3 relaxation, 15 runs: from 18 s (8 atoms, 240 k-points, 8 steps) to 3.8 min (8 atoms, 640 k-points, spin-polarised, 7 steps) on 16 vCPUs (AMD EPYC), summing to 26 min.", "r²SCAN+D3 single point with band energies (16 atoms, 320 k-points, bands at 236 k-points, spin-polarised): 80 s on 16 vCPUs (AMD EPYC).", "s-dftd3, D3 dispersion energies at several volumes (8 atoms): 2 s on 4 vCPUs (AMD EPYC).", "Together these used 8.6 vCPU-hours."]}}